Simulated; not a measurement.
{"formula": "La2AcPuO8", "space_group": "P2/m", "property": "relaxed structure and formation energy", "method": {"name": "r²SCAN+U (U = 1 eV on Pu)", "program": "dft", "known_error": "On 18 oxides and halides of Np and Pu in our tests, each left out of the fit of its elements' energies, it missed measured formation enthalpies by 0.04 eV per atom on average, but, partly against estimated enthalpies, it put some halides 0.05 to 0.27 too low."}, "notes": ["A learned potential took the relaxation's first steps, and DFT finished it. No distortion of lower symmetry was looked for, except any that an order of spins or orbitals brings, so the crystal may be unstable against one.", "The values with spin–orbit coupling rest on a further run, with no atom moved and the spins started along c. All the others leave it out.", "The hull is built from a list of measured and predicted phases of these elements, in the same method. Most of those were relaxed by a learned potential and then loosely by DFT, which in a few left the potential's cell as it was.", "The energies of the metals with a U, and of O₂, F₂ and Cl₂, each have a shift that is fitted to measured formation enthalpies.", "The density takes Pu's mass number as 244.", "A label such as O1 counts that element's sites, in the structure's order.", "The formation energy is relative to double hcp La, fcc Ac, Pu's fitted energy and O₂'s fitted energy.", "Our list of phases has no other structure of this formula, so none was compared.", "The moments on plutonium are the spins alone, without the orbital moment, which opposes the spin and is usually as large or larger. The real moments on plutonium, and their order, may be quite different, or they may vanish.", "Actinium and plutonium have no stable isotopes, so this crystal is radioactive.", "The formation energy isn't corrected for spin–orbit coupling.", "In our tests on NpO₂ and PuO₂, the gap in r²SCAN+U was 0.9 to 1.4 eV too narrow (against the measured gaps in McCleskey et al., J. Appl. Phys. 113, 013515, 2013).", "r²SCAN+U can choose the wrong magnetic order, or give one to a crystal that really has none."], "caution": "Some of these results are doubtful; see the notes after them.", "structure": {"cell": {"a": 4.206, "b": 7.736, "c": 5.653, "beta": 96.55}, "sites": [["La", "2i", 0, 0.2478, 0], ["Ac", "1g", 0.5, 0, 0.5], ["Pu", "1h", 0.5, 0.5, 0.5], ["O", "2m", 0.0111, 0, 0.7621], ["O", "2n", 0.0974, 0.5, 0.2969], ["O", "4o", 0.4436, 0.2929, 0.7296]], "relaxed_in": "r²SCAN+U (U = 1 eV on Pu)", "before_relaxation": {"source": "a calculated one from the Alexandria database", "space_group": "P2/m", "cell": {"a": 4.238, "b": 7.741, "c": 5.67, "beta": 96.21}, "sites": [["La", "2i", 0, 0.2478, 0], ["Ac", "1g", 0.5, 0, 0.5], ["Pu", "1h", 0.5, 0.5, 0.5], ["O", "2m", 0.006, 0, 0.7616], ["O", "2n", 0.0934, 0.5, 0.2937], ["O", "4o", 0.4447, 0.2918, 0.7297]]}}, "values": {"formation_energy_eV_per_atom": -3.268, "energy_above_hull_meV_per_atom": 72, "band_gap_eV": 1.19, "gap_is_direct": true, "least_direct_gap_eV": 1.19, "density_g_per_cm3": 7.97, "volume_Å3_per_atom": 15.23, "magnetic_order": "ferromagnetic", "kind_of_order_is_decided_in_this_method": false, "net_moment_μB_per_formula_unit": 1.0, "band_gap_with_spin_orbit_eV": 1.12, "dimensions_of_bonding": 3, "is_polar": false, "nearest_neighbours_Å": {"Pu–O": 1.93, "La–O": 2.35, "Ac–O": 2.47}, "neighbours": {"La": "8 O at 2.35 to 2.67 Å [distorted LaO₈ cube]", "Ac": "8 O (2 at 2.47, 4 at 2.64 and 2 at 2.67 Å) [distorted AcO₈ cube]", "Pu": "6 O (2 at 1.93 and 4 at 2.09 Å) [PuO₆ octahedron, angles 78 to 102°]", "O1": "2 La at 2.35 Å and 2 Ac at 2.47 and 2.67 Å", "O2": "1 Pu at 1.93 Å and 2 La at 2.58 Å", "O3": "1 Pu at 2.09 Å, 2 La at 2.57 and 2.67 Å and 1 Ac at 2.64 Å"}, "shortest_distances_of_other_pairs_Å": {"La–La": 3.83, "La–Ac": 3.84, "La–Pu": 3.85, "Ac–Pu": 3.87}, "lowest_mixture_of_other_formulas": [{"formula": "La2O2(O2)", "space_group": "C2/m", "share_of_atoms": 0.5, "formation_energy_eV_per_atom": -3.24, "structure_is_by_analogy": true}, {"formula": "AcPuO4", "space_group": "C2/c", "share_of_atoms": 0.5, "formation_energy_eV_per_atom": -3.441, "structure_is_from": "our own calculations"}], "energy_above_that_mixture_meV_per_atom": 72}, "notes_on_the_results": {"notes": ["Another state ties with parallel spins, which are shown by convention.", "Through its 8 O, La shares edges with 4 La, 4 Ac and 2 Pu, and corners with 2 Pu. Through its 8 O, Ac shares edges with 8 La, 2 Ac and 2 Pu. Through its 6 O, Pu shares edges with 4 La and 2 Ac, and corners with 4 La.", "The magnetic order is undecided, since the lowest states are too close to rank with confidence.", "The gap depends on the order: in r²SCAN+U and on the same k-points, another state, with opposed spins and no net moment, has a gap that is 0.09 eV wider.", "Occupations of the f shells' natural orbitals, out of 1 for each spin, with U = 1 eV on Pu: Pu, majority 0.99, 0.58, 0.49, 0.48, 0.24 × 2, 0.17 and minority 0.43, 0.32, 0.31, 0.20 × 2, 0.15, 0.04. These 5f orbitals are found without spin–orbit coupling, which would mix them, so the real states are combinations of them.", "The electrons with a U may settle in several states, and this is the lowest that a search found in this cell.", "The band gap is direct, at the zone-boundary point k = (0, 0.5, 0). Both edges of the gap belong to the majority spin. The valence bands are as high at Γ, to within 0.01 eV. Here k is in the reciprocal axes of the conventional cell."]}, "run_times": {"relaxation_and_ground_state": ["The learned potential PET-OMat, first guess at the structure, which DFT may not use (12 atoms): 7 s on 4 vCPUs (AMD EPYC).", "r²SCAN+U single point, 16 runs: from 21 s (12 atoms, 48 k-points, light settings) to 67 s (12 atoms, 48 k-points, spin-polarised) on 4 vCPUs (Intel Xeon), summing to 12 min.", "r²SCAN+U single point, 6 runs (spin-polarised): from 8 s (24 atoms, 36 k-points, light settings) to 85 s (48 atoms, 16 k-points, light settings) on 16 vCPUs, summing to 3.5 min.", "r²SCAN+U search for the lowest filling of the orbitals, 2 runs (12 atoms, 20 k-points, spin-polarised, light settings): 22 to 39 s each on 4 vCPUs (Intel Xeon).", "r²SCAN+U relaxation (12 atoms, 48 k-points, spin-polarised, 9 steps): 44 s on 16 vCPUs (AMD EPYC).", "r²SCAN+U single point with band energies, 3 runs (12 atoms, 216 k-points, spin-polarised): from 15 s (bands at 19 k-points) to 81 s (bands at 130 k-points) on 16 vCPUs, summing to 2.0 min.", "r²SCAN+U single point with band energies (12 atoms, 36 k-points, bands at 15 k-points, spin-polarised): 53 s on 4 vCPUs (Intel Xeon).", "r²SCAN+U+SOC single point with band energies (12 atoms, 36 k-points, bands at 15 k-points): 70 s on 16 vCPUs (Intel Xeon).", "Together these used 2.9 vCPU-hours."]}}